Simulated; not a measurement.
{"formula": "AmIF", "space_group": "P4/nmm", "property": "magnetic ground state among collinear orders", "method": {"name": "r²SCAN+rVV10", "program": "dft", "known_error": "On compounds of Ce, Yb and the actinides in our tests, it told rightly whether a magnet has a net moment or is an antiferromagnet in 29 of 41, and gave moments to 30 of 43 that have no magnetic order."}, "notes": ["The moments are spins alone, and a site's is that within a sphere whose radius is about 0.4 of its atom's shortest bond.", "The values with spin–orbit coupling rest on a further run, with no atom moved and the spins started along c. All the others leave it out.", "Nearly all the compounds of Am from which the hull is built are copies of like elements' compounds, so a missing competing phase is likelier than usual.", "In our tests against measurement, r²SCAN bound trivalent americium too weakly, by about 0.8 eV for each Am atom, and tetravalent by 0.4. So it can make americium divalent where it really isn't.", "r²SCAN puts the filled 5f levels of americium too high and the empty ones too low, so the real gap may be much wider than r²SCAN's, as it was by 1.5 to 2 eV in our tests of three dioxides.", "With spin–orbit coupling a gap in r²SCAN+rVV10 is usually too narrow, so it needn't be nearer the real one than the gap without."], "caution": "Some of these results are doubtful; see the notes after them.", "values": {"magnetic_order": "antiferromagnetic", "kind_of_order_is_decided_in_this_method": true, "net_moment_μB_per_formula_unit": 0.0, "site_moments_μB": {"Am": [6.29, -6.29]}, "with_spin_orbit": {"sizes_of_spin_moments_μB": {"Am": 6.12}}, "without_it_on_the_same_k_points": {"sizes_of_spin_moments_μB": {"Am": 6.29}}, "list_of_orders": [{"order": "the ground state's order (spins opposed in half of the Am–Am pairs at 4.10 Å, all at 4.22 Å and half at 6.50 Å)", "energy_meV_per_magnetic_atom": -7.4}, {"order": "spins opposed in all of the Am–Am pairs at 4.10 Å, none at 4.22 Å and none at 6.50 Å", "energy_meV_per_magnetic_atom": -3.8}, {"order": "spins opposed in all of the Am–Am pairs at 4.10 Å, none at 4.22 Å and all at 6.50 Å", "energy_meV_per_magnetic_atom": -2.7}, {"order": "spins opposed in half of the Am–Am pairs at 4.10 Å, half at 4.22 Å and half at 6.50 Å", "energy_meV_per_magnetic_atom": -1.9}, {"order": "parallel spins", "energy_meV_per_magnetic_atom": 0}]}, "structure": {"origin_choice": 2, "cell": {"a": 4.211, "c": 8.593}, "sites": [["Am", "2c", 0.25, 0.25, 0.1639], ["I", "2c", 0.25, 0.25, 0.663], ["F", "2a", 0.75, 0.25, 0]], "relaxed_in": "r²SCAN+rVV10", "starting_structure": "a calculated one, made by putting other elements into a structure from the Materials Project or the Crystallography Open Database, with its cell estimated from like compounds, by learned potentials and a fit to DFT's volumes"}, "ground_state": {"method": "r²SCAN+rVV10", "program": "dft", "energy_above_hull_meV_per_atom": 0}, "notes_on_the_results": {"notes": ["By their coarse meshes of k-points, the list's energies can be several meV off.", "Spins are opposed in half of the Am–Am pairs at 4.10 Å and in all at 4.21 Å. The spins form alternating (110) layers, 3.0 Å apart.", "This is the lowest state found from six collinear starts. The list's distances and energies, per Am, are from rougher runs with fewer k-points, on the structure relaxed from parallel spins. With the two compared states relaxed and with the full k-points, this state lies 7.4 meV per Am below parallel spins. The list leaves out further states, from +1.7 up."]}}